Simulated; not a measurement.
{"formula": "Rb2MnP2S6", "space_group": "P2_1/c", "property": "electric field gradients and quadrupole couplings", "method": {"name": "r²SCAN+rVV10", "program": "dft", "known_error": "In our tests on 74 crystals, none a known magnet or with a U, 83 quadrupole couplings lay typically 10% from the measured ones, but small ones can be far off, and in four salts with nearly degenerate d orbitals Fe's Mössbauer splittings were mostly 1.6 to 3 times too large."}, "notes": ["The gradients are for atoms at rest. Vzz is the tensor's principal value of largest size. A coupling is the size of eQVzz/h, for the isotope's tabulated quadrupole moment Q (Stone, IAEA, INDC(NDS)-0833, 2021). A site's number counts its element's sites in the structure's order.", "The gradients are those of the magnetic state, whose order, uneven filling of the orbitals or slight distortion can give a site a gradient or an asymmetry that the structure's symmetry forbids. Where it makes a site's atoms differ, the largest is given. An NQR line leaves out the hyperfine field of that order, which would split it.", "The remaining notes are on the crystal's structure and ground state.", "Without a U, the gap in r²SCAN+rVV10 of a compound with moments on an open d shell can be several times too narrow.", "r²SCAN+rVV10 can choose the wrong magnetic order, or give one to a crystal that really has none."], "caution": "Some of these results are doubtful; see the notes after them.", "values": {"sites": {"Rb": {"Vzz_1e21_V_per_m2": 2.48, "asymmetry": 0.9, "isotope": "87Rb", "quadrupole_coupling_size_MHz": 8.01, "highest_NQR_line_MHz": 4.52}, "Mn": {"Vzz_1e21_V_per_m2": -1.06, "asymmetry": 0.74, "Vzz_axis": "at 17° to its shortest bond (to S)", "isotope": "55Mn", "quadrupole_coupling_size_MHz": 8.46, "highest_NQR_line_MHz": 2.33}, "P": {"Vzz_1e21_V_per_m2": -1.17, "asymmetry": 0.22}, "S1": {"Vzz_1e21_V_per_m2": 17.4, "asymmetry": 0.29, "isotope": "33S", "quadrupole_coupling_size_MHz": 29.3, "highest_NQR_line_MHz": 14.8}, "S2": {"Vzz_1e21_V_per_m2": 17.4, "asymmetry": 0.29, "isotope": "33S", "quadrupole_coupling_size_MHz": 29.1, "highest_NQR_line_MHz": 14.8}, "S3": {"Vzz_1e21_V_per_m2": 17.8, "asymmetry": 0.31, "isotope": "33S", "quadrupole_coupling_size_MHz": 29.9, "highest_NQR_line_MHz": 15.2}}}, "structure": {"cell": {"a": 6.124, "b": 12.239, "c": 8.991, "beta": 124.55}, "sites": [["Rb", "4e", 0.2949, 0.1745, 0.5244], ["Mn", "2a", 0, 0, 0], ["P", "4e", 0.3423, 0.5408, 0.3728], ["S", "4e", 0.0443, 0.0698, 0.7451], ["S", "4e", 0.2235, 0.6689, 0.4534], ["S", "4e", 0.4727, 0.0774, 0.2481]], "relaxed_in": "r²SCAN+rVV10", "starting_structure": "a measured one from the Crystallography Open Database"}, "ground_state": {"method": "r²SCAN+rVV10", "program": "dft", "energy_above_hull_meV_per_atom": 0, "magnetic_order": "antiferromagnetic"}, "notes_on_the_results": {"notes": ["By Löwdin's projections, Mn's d orbitals hold 5.33 electrons, and dxy + dx²−y² − (dxz + dyz)/2 − dz² is −0.01, with z along the axis of Vzz. These counts move charge from anions to cations, so they compare only between sites with like neighbours, and to about 0.03 electron. A positive imbalance makes Vzz more positive, but uneven p orbitals, which aren't counted, often outweigh it.", "Where the asymmetry is near 1, Vzz's sign and axis say little."]}, "run_times": {"this_property": ["r²SCAN+rVV10 single point with electric field gradients (44 atoms, 36 k-points, spin-polarised): 1.7 min on 16 vCPUs (AMD EPYC).", "r²SCAN+rVV10 single point (44 atoms, 36 k-points, spin-polarised): 2.0 min on 16 vCPUs (AMD EPYC).", "Together these used 59 vCPU-minutes."]}}